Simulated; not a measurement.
{"formula": "PtSbTe4", "space_group": "P2/m", "property": "optical response and colour of a metal", "method": {"name": "r²SCAN+rVV10", "program": "dft", "known_error": "In our tests on 21 metals, its reflectance near 633 nm missed the measured one by 4 percentage points in the median, but by 19 to 28 in copper, TiN and AuAl₂, and in an earlier test by 38 in VN."}, "notes": ["The spectrum is that of independent particles, without local fields or spin–orbit coupling. The free electrons' damping isn't calculated, but taken as 0.1 eV. The transitions between bands are smeared by 0.1 eV, and their lifetimes, which would smooth peaks and dips, are left out.", "A reflectance is a flat surface's at normal incidence, and the colour is that of its mirror reflection in daylight. They and ε are means over polarisations. The film is free-standing and has that mean ε, and the sunlight is AM1.5G. The sphere is far smaller than the wavelength, and a value for a range is a mean over photon energy.", "Local fields would change ε most for light polarised perpendicular to its layers.", "The lowest plasmon is taken as the first energy at which ε₁ rises through zero with an ε₂ under 2, or under 5 if that zero is sharp. The strongest peak of energy loss can lie far higher. Over 8 eV ε₁ often grazes zero, so the plasmon can be many eV wide, and another zero could have counted. Its energy hasn't been tested against measurement."], "structure": {"cell": {"a": 5.769, "b": 4.106, "c": 7.177, "beta": 90.77}, "sites": [["Pt", "1a", 0, 0, 0], ["Sb", "1f", 0, 0.5, 0.5], ["Te", "2m", 0.2904, 0, 0.3076], ["Te", "2n", 0.2565, 0.5, 0.8644]], "relaxed_in": "r²SCAN+rVV10", "starting_structure": "a calculated one from the Alexandria database"}, "values": {"unscreened_plasma_energy_of_free_electrons_eV": 3.76, "least_unscreened_plasma_energy_over_polarisations_eV": 3.25, "polarisation_of_plasmon_and_onset": "in the direction in which the crystal conducts best", "lowest_plasmon_eV": 17.63, "interband_onset_eV": null, "reflectance_percent": {"450 nm": 62, "550 nm": 66, "633 nm": 63, "650 nm": 62}, "permittivity_at_633_nm": {"ε1": -2.8, "ε2": 32}, "interband_ε2": {"0.5 eV": 49, "0.75 eV": 38, "1 eV": 43, "1.25 eV": 38, "1.5 eV": 36, "2 eV": 32, "3 eV": 13, "5 eV": 5.0}, "plasmonic_quality_−ε1/ε2_at_633_nm": 0.09, "colour_CIELAB": {"L*": 84, "a*": -2, "b*": 3, "C*": 4}, "sunlight_absorbed_by_an_opaque_piece_percent": 37, "daylight_through_a_10_nm_film_percent": 15, "width_of_hyperbolic_range_eV": 0.0, "absorption_of_a_small_sphere_in_water_um2_per_um3": {"400 to 700 nm": 13, "700 to 1350 nm": 3.6}, "mean_interband_ε2_from_800_to_2500_nm": 40}, "ground_state": {"method": "r²SCAN+rVV10", "program": "dft", "energy_above_hull_meV_per_atom": 59, "magnetic_order": "none"}, "notes_on_the_results": {"notes": ["The free electrons' plasma energy is 3.76 eV (4.1 at 32° from a, 3.9 along b and 3.3 at 31° from c). The plasmon is given for light polarised in the direction in which the crystal conducts best. That polarisation's ε₁ first rises through zero at 0.63 eV, but with an ε₂ of 52 that is too damped to count as a plasmon. The lowest zero that is sharp, or has little loss, is the plasmon at 17.63 eV.", "Up to 8 eV, the mean ε₂ of the transitions between bands has a local peak of 4.9 at 6.6 eV. For light polarised in the direction in which the crystal conducts best, the ε₂ of the transitions between bands is already over 1 at 0.3 eV, the lowest energy that is looked at, so no onset is given. A clear window, in which it stays under 1 just above the plasmon, is looked for only where the plasmon lies under 5 eV.", "At 633 nm, by axis, ε is −8.9 + 29i at 38° from a, −1.3 + 30i along b and 1.9 + 38i at 37° from c. Depending on the polarisation, the reflectance runs from 61 to 66%, a contrast of 5 points.", "The absorption of a small sphere of it in water has no strong, clear peak between 0.5 and 5 eV, but rises to 104 μm² per μm³ by 5 eV. The sphere's plasmon needs ε₁ near −3.5 and a small ε₂.", "From 1.12 eV to 1.99 eV, ε₁ is negative for one polarisation and positive for another, and that is the widest of several such stretches. But to count as hyperbolic it has to be larger in size than ε₂ in both, and no such range is 0.05 eV wide. Within that stretch it comes nearest at 1.64 eV, where ε is −7.7 + 36i at 32° from a and 8.1 + 37i at 31° from c."]}, "run_times": {"this_property": ["r²SCAN+rVV10 single point with independent-particle optics (6 atoms, 336 k-points, 84-point k-mesh for the optics, 102 bands, k·p interpolation between the k-points): 70 s on 4 vCPUs (AMD EPYC)."]}}